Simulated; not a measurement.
{"formula": "Hf2AgAu", "space_group": "P4mm", "property": "electric field gradients and quadrupole couplings", "method": {"name": "r²SCAN", "program": "dft", "known_error": "These runs use's own PAW data, which differ from the ground state's."}, "notes": ["The gradients are for atoms at rest. Vzz is the tensor's principal value of largest size. A coupling is the size of eQVzz/h, for the isotope's tabulated quadrupole moment Q (Stone, IAEA, INDC(NDS)-0833, 2021). A site's number counts its element's sites in the structure's order.", "Spin–orbit coupling is left out, which can move the gradients at and beside Hf and Au. In our tests it moved some heavy elements' by next to nothing, and Bi's in Bi₂Se₃ by over half."], "caution": "Some of these results are doubtful; see the notes after them.", "values": {"sites": {"Hf1": {"Vzz_1e21_V_per_m2": 14.3, "asymmetry": 0.0, "isotope": "177Hf", "quadrupole_coupling_size_MHz": 1165, "highest_NQR_line_MHz": 250}, "Hf2": {"Vzz_1e21_V_per_m2": 12.8, "asymmetry": 0.0, "isotope": "177Hf", "quadrupole_coupling_size_MHz": 1042, "highest_NQR_line_MHz": 223}, "Ag": {"Vzz_1e21_V_per_m2": -4.48, "asymmetry": 0.0}, "Au": {"Vzz_1e21_V_per_m2": -18.7, "asymmetry": 0.0, "Vzz_axis": "along c (towards a neighbouring Hf)", "isotope": "197Au", "quadrupole_coupling_size_MHz": 247, "highest_NQR_line_MHz": 124}}}, "structure": {"cell": {"a": 3.461, "c": 6.434}, "sites": [["Hf", "1a", 0, 0, 0], ["Hf", "1b", 0.5, 0.5, 0.2904], ["Ag", "1a", 0, 0, 0.5291], ["Au", "1b", 0.5, 0.5, 0.7707]], "relaxed_in": "r²SCAN", "starting_structure": "a calculated one from the Open Quantum Materials Database"}, "ground_state": {"method": "r²SCAN", "program": "dft", "energy_above_hull_meV_per_atom": 0, "magnetic_order": "none"}, "notes_on_the_results": {"notes": ["By Löwdin's projections in the DFT code, Au's d orbitals hold 9.57 electrons, and dxy + dx²−y² − (dxz + dyz)/2 − dz² is +0.03, with z along the axis of Vzz. These counts move charge from anions to cations, so they compare only between sites with like neighbours, and to about 0.03 electron. A positive imbalance makes Vzz more positive, but uneven p orbitals, which aren't counted, often outweigh it.", "The gradient at Au is less sure than the known error says. Those of linear gold(I) were 11 to 38% too small, and those of square-planar gold(III) up to 1.9 mm/s off, most of all where the measured one is near zero.", "At Hf1, Hf2 and Ag, a coarser mesh of k-points may change the gradient by up to a quarter, or by 0.04 × 10²¹ V/m² where it is small."]}, "run_times": {"this_property": ["r²SCAN single point with electric field gradients (4 atoms, 12,696 k-points): 4.6 min on 4 vCPUs (Intel Xeon).", "r²SCAN single point with electric field gradients on a coarser k-mesh as a check (4 atoms, 5,202 k-points): 2.0 min on 4 vCPUs (Intel Xeon).", "r²SCAN single point (4 atoms, 2,744 k-points): 42 s on 4 vCPUs (AMD EPYC).", "Together these used 29 vCPU-minutes."]}}